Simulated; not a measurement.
{"formula": "Ba2PtBi5", "space_group": "I4mm", "property": "plasma frequency and Fermi velocity", "method": {"name": "r²SCAN+rVV10", "program": "The DFT code and BoltzTraP2 26.3.1", "known_error": "In our tests on 28 metals, its plasma frequencies missed the measured ones by 13% in the median and were mostly too high, most of all in the magnets Fe and FeSn, at 1.7 and 2.6 times the measured."}, "notes": ["BoltzTraP2 interpolated the bands from 180 irreducible k-points. The sums over the Fermi surface are at 300 K, without spin–orbit coupling. The plasma frequency is Drude's, unscreened. All electrons are taken to have one mean free path λ, which isn't calculated. Correlations that make electrons heavier are left out."], "structure": {"cell": {"a": 7.123, "c": 10.788}, "sites": [["Ba", "4b", 0, 0.5, 0], ["Pt", "2a", 0, 0, 0.1801], ["Bi", "2a", 0, 0, 0.4579], ["Bi", "8c", 0.2376, 0.2376, 0.7467]], "relaxed_in": "r²SCAN+rVV10", "starting_structure": "a calculated one from the Alexandria database"}, "values": {"plasma_frequency_eV": 3.66, "rms_fermi_velocity_1e5_m_per_s": 6.72, "resistivity_times_mean_free_path_1e-16_ohm_m2": 26.5, "lowest_plasma_frequency_eV": 3.02, "highest_plasma_frequency_eV": 3.94, "resistivity_times_mean_free_path_along_best_axis_1e-16_ohm_m2": 23.5, "resistivity_times_mean_free_path_along_worst_axis_1e-16_ohm_m2": 35.6}, "ground_state": {"method": "r²SCAN+rVV10", "program": "dft", "energy_above_hull_meV_per_atom": 129, "magnetic_order": "none"}, "notes_on_the_results": {"notes": ["The plasma frequency is 3.94 eV in the ab plane and 3.02 along c, with a root mean square of 3.66. On their own k-mesh, these sums have 0.39 states per eV and atom at the Fermi level.", "The resistivity times λ is 23.5 × 10⁻¹⁶ Ω m² in the ab plane and 35.6 along c, with a harmonic mean of 26.5.", "The remaining notes are on the crystal's structure and ground state.", "Spin–orbit coupling takes the ground state's density of states at the Fermi level from 0.38 to 0.46 per eV per atom."]}, "run_times": {"this_property": ["r²SCAN+rVV10 single point with band energies (8 atoms, 200 k-points, bands at 40 k-points): 17 s on 4 vCPUs (AMD EPYC).", "r²SCAN+rVV10 single point with band energies, 4 runs (8 atoms, 200 k-points): from 11 s (bands at 75 k-points) to 77 s (bands at 320 k-points) on 16 vCPUs, summing to 2.5 min.", "BoltzTraP2, band interpolation and Boltzmann transport, 3 runs (8 atoms, 5 bands): from 5 s (75 irreducible k-points) to 8 s (40 irreducible k-points) on 4 vCPUs (Intel Xeon), summing to 19 s.", "Together these used 43 vCPU-minutes."]}}